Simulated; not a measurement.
{"title": "On HfF₄(100) with one added HfF₄ unit, one Hf atom takes 1 PMe₃", "sort": "ligand addition", "process": "A model of a step in thermal atomic layer etching. Materials and reagents are varied systematically, so this pair needn't be a known or workable etch.", "surface": "HfF₄(100) with one added HfF₄ unit. The reacting atom is the added Hf. As prepared it has 6 F as neighbours, of which 2 F are terminal. But the starting surface here is a rebuilt form that a search found, 0.09 eV below the prepared one in r²SCAN+rVV10, in which the Hf atom has 6 F as neighbours.", "notation": "Each energy is that of its equation's right side less the left, so it's negative where energy is released. What isn't in square brackets is a gas. PMe₃ is trimethylphosphine.", "series": [{"series": "On fluorides and fluorinated surfaces, a metal atom takes 1 PMe₃", "what_changes": "the surface", "here": "HfF₄(100) with one added HfF₄ unit"}, {"series": "On surfaces of HfF₄, a metal atom takes 1 PMe₃", "what_changes": "the face or the site", "here": "HfF₄(100) with one added HfF₄ unit"}, {"series": "On HfF₄(100) with one added HfF₄ unit, one Hf atom takes 1 of a neutral base", "what_changes": "the ligand", "here": "PMe₃"}, {"series": "On HfF₄(100) with one added HfF₄ unit, one Hf atom takes one PMe₃ after another", "what_changes": "their number", "here": 1}], "method": {"slab": "The slab was cut from the crystal, at r²SCAN+rVV10's lattice, as a stoichiometric and nonpolar one whose ending the learned potential PET-MAD chose. Both its sides were relaxed in r²SCAN+rVV10 before its lowest atoms were held. One formula unit was then put on top, in the lowest place that the potential found, as a model of a rough surface. A search with that potential then led to a lower form of its top, which DFT confirmed and relaxed. For this record DFT relaxed all but the 54 held atoms of the slab's 165 (Hf₃₃F₁₃₂), in a periodic cell of 12.51 by 12.51 Å at 104° (1.52 nm²) that is 35 Å high.", "dft": "Plane-wave PAW DFT in our DFT code, with a cutoff of 570 eV (around which the plane waves fade out), the Γ point alone, Gaussian smearing of 0.02 eV and a dipole correction. Each gas is one molecule in a box, at the same cutoff. Structures were converged on r²SCAN+rVV10's own forces, to 0.03 eV/Å unless a doubt says otherwise, by our optimiser, in which a learned potential only chooses the next point. Each energy is then a single point with a search for lower electronic states, magnetic ones included. The values in HSE06-D3(BJ), rev-vdW-DF2, RPBE and ωB97M-V are such single points on r²SCAN+rVV10's structures, and not those methods' own minima or saddles. RPBE has no dispersion term, so can put a state that dispersion binds, as it does a large adsorbed molecule, far too high.", "search": "Each changed surface was searched with the potential PET-MAD-S 1.6, learned from r²SCAN without spin, with D3(BJ) added, in 192 to 480 relaxations from random starts, short hot dynamics, ligands placed anew and hops of anions. Only forms in which every ligand is whole and bonded to the reacting atom, and no other metal atom has moved by over 1.6 Å, were counted. Those counts include a deeper search, from new starts and with more moves of anions, for the surface without its Hf atom and 4 F. The vacancy was also searched without the limit on moves, which gained 0.1 eV at most. More starts were then made from these states' forms and their relatives' (with other ligands, or more or fewer, on this slab or a like one), and most were first relaxed and ranked with a second learned potential. Such a start led DFT to the given form of [the starting surface]. This record's counts and times leave out that ranking, and the starts that weren't kept. Molecules' shapes and spins were searched with the learned potential OrbMol-v2. DFT relaxed the lowest one or few of each, and its own lowest is given. A lower form may exist.", "crystal": "The bulk crystal is HfF₄ in the space group C2/c, relaxed in r²SCAN+rVV10, with a 3×3×4 mesh of k-points."}, "known_errors": ["This sort of step hasn't been checked against measurements on surfaces.", "A search with twice the effort and another seed led DFT to a form of one of the changed surfaces over 0.1 eV lower in 11 of 46 repeated cases (by up to 1.33 eV). Those repeats were made without any deeper search. On halides, slabs with 1.5 to 2.1 times the atoms changed 12 cases' energies by 0.076 eV on average (2.1% of their mean size), and by at most 0.22. VASP, on the same structures and where it found the same total moments, changed 26 cases' energies by 0.035 eV on average (1.3% of their mean size), and by at most 0.18. A finer k-mesh changed 24 cases' energies by 0.007 eV on average (0.2% of their mean size), and by at most 0.08.", "With two or more ligands on the atom, one search alone can miss a far lower form. ", "Molecules and crystals passed our check of the changes between like cases, against measured or tabulated enthalpies, which include the vibrations that these energies lack. r²SCAN+rVV10's mean errors, with their shares of the enthalpies' mean size, were 0.17 eV (5%) for 19 sublimations of halides, 0.10 eV (9%) for 13 gaseous dimers and adducts, 0.31 eV (33%) for 9 gas reactions that each exchange two to four F for Cl (half of it from InF₃ alone) and 0.33 eV (35%) for 4 reactions that form gaseous acetylacetonates. In the first two groups its values mostly lie above the enthalpies. On r²SCAN+rVV10's structures the four shares were 4, 8, 50 and 52% in HSE06-D3(BJ); 11, 10, 39 and 46% in rev-vdW-DF2; 43, 42, 41 and 53% in RPBE; 4, 5, 35 and 24% in ωB97M-V.", "Energies are electronic ones, extrapolated to no smearing, with no zero-point, thermal or entropy terms and no spin–orbit coupling. They hold for this slab and coverage, and the slab's size wasn't varied for this case.", "These are differences between minima. No barrier was calculated, nor any decomposition of the ligands, and each gas is the one written molecule, though some would condense or form larger ones."], "values": [{"quantity": "energy to take up the last ligand", "definition": "[the starting surface] + PMe₃ → [the surface with 1 PMe₃ on its Hf atom]", "eV": {"r²SCAN+rVV10": -1.49, "HSE06-D3(BJ)": -1.68, "rev-vdW-DF2": -1.5, "RPBE": -1.34, "ωB97M-V": -1.38}, "agreement": "The 4 methods with dispersion agree on the sign, and span 0.30 eV, or 20% of r²SCAN+rVV10's value. RPBE, without dispersion, has the same sign as r²SCAN+rVV10."}, {"quantity": "energy for the atom to leave with its ligands", "definition": "[the surface with 1 PMe₃ on its Hf atom] → [the surface without its Hf atom and 4 F] + HfF₄(PMe₃)", "eV": {"r²SCAN+rVV10": 2.71, "HSE06-D3(BJ)": 2.32, "rev-vdW-DF2": 1.91, "RPBE": -0.02, "ωB97M-V": 2.72}, "agreement": "The 4 methods with dispersion agree on the sign, and span 0.81 eV, or 30% of r²SCAN+rVV10's value."}, {"quantity": "energy for the atom to leave as its plain halide", "definition": "[the starting surface] → [the surface without its Hf atom and 4 F] + HfF₄", "eV": {"r²SCAN+rVV10": 2.21, "HSE06-D3(BJ)": 1.61, "rev-vdW-DF2": 1.27, "RPBE": -0.78, "ωB97M-V": 2.27}, "agreement": "The 4 methods with dispersion agree on the sign, and span 1.00 eV, or 45% of r²SCAN+rVV10's value. RPBE, without dispersion, has the opposite sign to r²SCAN+rVV10."}, {"quantity": "energy of the whole removal from this site", "definition": "[the starting surface] + PMe₃ → [the surface without its Hf atom and 4 F] + HfF₄(PMe₃)", "eV": {"r²SCAN+rVV10": 1.22, "HSE06-D3(BJ)": 0.63, "rev-vdW-DF2": 0.42, "RPBE": -1.36, "ωB97M-V": 1.34}, "agreement": "The 4 methods with dispersion agree on the sign, and span 0.92 eV, or 75% of r²SCAN+rVV10's value. RPBE, without dispersion, has the opposite sign to r²SCAN+rVV10."}, {"quantity": "energy of the whole removal from the bulk crystal", "definition": "[one Hf atom's share of the bulk crystal] + PMe₃ → HfF₄(PMe₃)", "eV": {"r²SCAN+rVV10": 1.73, "HSE06-D3(BJ)": 1.41, "rev-vdW-DF2": 1.13, "RPBE": -0.09, "ωB97M-V": 1.84}, "agreement": "The 4 methods with dispersion agree on the sign, and span 0.71 eV, or 41% of r²SCAN+rVV10's value. RPBE, without dispersion, has the opposite sign to r²SCAN+rVV10."}], "notes": ["HSE06-D3(BJ), rev-vdW-DF2 and above all RPBE put the prepared surface below the rebuilt one, which shifts their values wherever only one side is rebuilt."], "states": {"about": "All of these are r²SCAN+rVV10's, unless a key names another method. An atom's number is its place in the cell, and a bonded neighbour is any atom within about 1.3 times the sum of the covalent radii. A slab's gap and edges are those of the whole thin slab at its k-points, surface states and underside included, so they aren't the material's own. Where a molecule has no bound empty level, its LUMO is a state of its box. The dipole is the whole cell's, and is positive where its positive end is on top. Numbers differ from state to state. Positions are those of the reacting atom, its ligands and their bonded neighbours, or of the atoms around a vacancy, with the vacuum along +z.", "each": [{"state": "the starting surface", "formula": "Hf₃₃F₁₃₂", "other_starts_relaxed_by_dft_lie_higher_by_eV": [0.09], "bonded_neighbours_Å": {"Hf161": "F165 1.88, F150 1.98, F163 2.03, F162 2.05, F144 2.06, F164 2.07"}, "bonds_that_tie_it_to_the_surface_Å": {"Hf161": [1.98, 2.03, 2.05, 2.06, 2.07]}, "bader_charges_e": {"Hf161": 2.91}, "gap_eV": {"r²SCAN+rVV10": 5.83, "HSE06-D3(BJ)": 7.43}, "band_edges_from_the_vacuum_eV": {"r²SCAN+rVV10": {"highest_filled": -10.15, "lowest_empty": -4.32}, "HSE06-D3(BJ)": {"highest_filled": -11.32, "lowest_empty": -3.89}}, "dipole_e_Å": 0.37, "positions_Å": "F144 2.66 -0.51 17.29; F150 2.11 -2.61 18.68; Hf161 2.89 -0.89 19.29; F162 3.44 1.08 19.09; F163 0.98 -0.21 19.30; F164 4.79 -1.47 18.71; F165 3.14 -1.11 21.14"}, {"state": "the surface with 1 PMe₃ on its Hf atom", "formula": "Hf₃₃PC₃H₉F₁₃₂", "other_starts_relaxed_by_dft_lie_higher_by_eV": [0.08, 0.08, 0.09], "bonded_neighbours_Å": {"Hf161": "F162 1.90, F165 1.91, F150 2.09, F144 2.18, F163 2.22, F164 2.27, P166 2.70"}, "bonds_that_tie_it_to_the_surface_Å": {"Hf161": [2.09, 2.18, 2.22, 2.27]}, "ligands'_bonds_to_metal_atoms_Å": ["PMe₃: P166–Hf161 2.70"], "rise_from_its_starting_place_Å": 0.54, "bader_charges_e": {"Hf161": 2.78, "P166": 1.71, "sum over the ligands": 0.27}, "gap_eV": {"r²SCAN+rVV10": 3.31, "HSE06-D3(BJ)": 4.3}, "band_edges_from_the_vacuum_eV": {"r²SCAN+rVV10": {"highest_filled": -7.06, "lowest_empty": -3.75}, "HSE06-D3(BJ)": {"highest_filled": -7.66, "lowest_empty": -3.36}}, "dipole_e_Å": 0.86, "positions_Å": "F144 3.41 0.67 18.51; F150 2.22 -2.30 18.37; Hf161 2.98 -1.02 19.83; F162 3.05 0.37 21.12; F163 1.04 -0.16 19.18; F164 4.89 -1.50 18.70; F165 3.97 -2.23 20.92; P166 1.23 -2.09 21.59; C167 1.85 -1.62 23.22; C168 -0.51 -1.57 21.61; C169 1.24 -3.90 21.61; H170 2.89 -1.95 23.31; H171 1.25 -2.08 24.01; H172 1.83 -0.54 23.32; H173 -1.03 -2.02 22.46; H174 -1.01 -1.87 20.70; H175 -0.56 -0.49 21.69; H176 0.80 -4.30 20.70; H177 2.28 -4.24 21.67; H178 0.68 -4.28 22.47"}, {"state": "PMe₃", "formula": "PC₃H₉", "bader_charges_e": {"P1": 1.6}}, {"state": "the surface without its Hf atom and 4 F", "formula": "Hf₃₂F₁₂₈", "other_starts_relaxed_by_dft_lie_higher_by_eV": [0.29], "bonded_neighbours_Å": {"F144": "Hf24 1.88", "F149": "Hf32 1.87", "F160": "Hf29 1.87", "Hf24": "F144 1.88, F145 1.91, F123 2.11, F118 2.12, F132 2.16, F117 2.19, F133 2.23", "Hf25": "F143 1.87, F133 2.01, F119 2.02, F110 2.02, F124 2.04, F116 2.11", "Hf32": "F149 1.87, F111 2.06, F138 2.06, F135 2.07, F115 2.09, F140 2.13, F137 2.18", "Hf27": "8 F at 2.06 to 2.13"}, "gap_eV": {"r²SCAN+rVV10": 6.04, "HSE06-D3(BJ)": 7.61}, "dipole_e_Å": 0.0, "positions_Å": "Hf24 2.93 2.69 17.87; Hf25 -0.49 0.46 17.83; Hf27 2.47 -0.37 15.09; Hf32 2.19 -4.04 16.97; F144 3.65 1.93 19.43; F149 2.15 -3.84 18.83; F160 5.85 -2.02 18.85"}, {"state": "HfF₄(PMe₃)", "formula": "HfPC₃H₉F₄", "bonded_neighbours_Å": {"Hf1": "F3 1.91, F4 1.91, F2 1.91, F5 1.91, P6 2.83"}, "bader_charges_e": {"Hf1": 2.74, "F2": -0.72, "F3": -0.72, "F4": -0.72, "F5": -0.72, "P6": 1.66}, "homo_lumo_gap_eV": {"r²SCAN+rVV10": 5.92, "HSE06-D3(BJ)": 6.71}, "positions_Å": "Hf1 7.50 7.55 8.89; F2 8.72 6.52 7.84; F3 6.12 6.25 9.13; F4 7.96 7.85 10.72; F5 6.50 8.91 8.00; P6 9.54 9.46 8.54; C7 11.17 8.98 9.19; C8 9.89 9.89 6.80; C9 9.23 11.07 9.32; H10 11.49 8.06 8.70; H11 11.08 8.78 10.26; H12 11.92 9.76 9.03; H13 10.68 10.64 6.72; H14 8.98 10.28 6.34; H15 10.18 8.99 6.26; H16 10.04 11.77 9.15; H17 9.10 10.93 10.40; H18 8.30 11.49 8.92"}, {"state": "HfF₄", "formula": "HfF₄", "bonded_neighbours_Å": {"Hf1": "F5 1.89, F2 1.89, F4 1.89, F3 1.89"}, "bader_charges_e": {"Hf1": 2.78, "F5": -0.69}}]}, "run_times": ["r²SCAN+rVV10 relaxation in our DFT code, with the learned potential PET-MAD choosing the steps, 10 runs (160 to 178 atoms): 95 to 584 s each on 16 vCPUs (AMD EPYC, AMD EPYC 9755, Intel Xeon).", "r²SCAN+rVV10 single point in our DFT code, with a search for lower electronic states, 10 runs (160 to 178 atoms): 237 to 446 s each on 16 vCPUs (AMD EPYC, AMD EPYC 9755, Intel Xeon).", "search for low forms with the learned potential PET-MAD and D3(BJ), 5 runs (160 to 178 atoms): 3,351 to 6,063 s each on 16 vCPUs (AMD EPYC).", "search for low forms with the learned potential PET-MAD and D3(BJ) (165 atoms): 3,298 s on 32 vCPUs (AMD EPYC).", "rev-vdW-DF2 single point in our DFT code, with a search for lower electronic states, 4 runs (160 to 178 atoms): 113 to 202 s each on 16 vCPUs (AMD EPYC, AMD EPYC 9755, Intel Xeon).", "RPBE single point in our DFT code, with a search for lower electronic states, 4 runs (160 to 178 atoms): 76 to 244 s each on 16 vCPUs (AMD EPYC, AMD EPYC 9755, Intel Xeon).", "HSE06-D3(BJ) single point in our DFT code, with a search for lower electronic states (165 atoms): 26 s on one H100.", "ωB97M-V single point in our DFT code, with a search for lower electronic states, 2 runs (165 to 178 atoms): 86 to 97 s each on one H100.", "HSE06-D3(BJ) single point in our DFT code, with a search for lower electronic states (178 atoms): 2,764 s on 16 vCPUs (Intel Xeon).", "a run of our DFT code that needed more memory (178 atoms): 2,568 s on 16 vCPUs (AMD EPYC).", "search for a molecule's low forms with the learned potential OrbMol-v2, 3 runs (5 to 18 atoms): 16 to 53 s each on 8 vCPUs (AMD EPYC, Intel Xeon).", "r²SCAN+rVV10 relaxation of a molecule in our DFT code, with the learned potential OrbMol-v2 choosing the steps, 3 runs (5 to 18 atoms): 21 to 33 s each on 16 vCPUs (AMD EPYC).", "r²SCAN+rVV10 single point of a molecule in our DFT code, with a search for lower electronic states, 2 runs (5 to 13 atoms): 38 to 57 s each on 8 vCPUs (AMD EPYC).", "rev-vdW-DF2 single point of a molecule in our DFT code, with a search for lower electronic states, 2 runs (5 to 13 atoms): 22 s each on 8 vCPUs (AMD EPYC).", "RPBE single point of a molecule in our DFT code, with a search for lower electronic states, 2 runs (5 to 13 atoms): 11 to 13 s each on 8 vCPUs (AMD EPYC).", "HSE06-D3(BJ) single point of a molecule in our DFT code, with a search for lower electronic states (13 atoms): 32 s on 8 vCPUs (AMD EPYC).", "ωB97M-V single point of a molecule in our DFT code, with a search for lower electronic states (13 atoms): 83 s on 8 vCPUs (AMD EPYC).", "HSE06-D3(BJ) single point in our DFT code, with a search for lower electronic states, 2 runs (160 atoms): 26 to 27 s each on one H200.", "ωB97M-V single point in our DFT code, with a search for lower electronic states, 2 runs (160 atoms): 71 to 72 s each on one H200.", "r²SCAN+rVV10 single point of a molecule in our DFT code, with a search for lower electronic states (18 atoms): 98 s on 16 vCPUs (AMD EPYC).", "rev-vdW-DF2 single point of a molecule in our DFT code, with a search for lower electronic states (18 atoms): 62 s on 16 vCPUs (AMD EPYC).", "RPBE single point of a molecule in our DFT code, with a search for lower electronic states (18 atoms): 60 s on 16 vCPUs (AMD EPYC).", "HSE06-D3(BJ) single point of a molecule in our DFT code, with a search for lower electronic states, 2 runs (5 to 18 atoms): 11 to 13 s each on one H200.", "ωB97M-V single point of a molecule in our DFT code, with a search for lower electronic states (18 atoms): 28 s on one H200.", "ωB97M-V single point of a molecule in our DFT code, with a search for lower electronic states (5 atoms): 17 s on one H100.", "r²SCAN+rVV10 single point of the bulk crystal in our DFT code, with a search for lower electronic states (30 atoms): 32 s on 16 vCPUs (AMD EPYC).", "rev-vdW-DF2 single point of the bulk crystal in our DFT code, with a search for lower electronic states (30 atoms): 13 s on 16 vCPUs (AMD EPYC).", "RPBE single point of the bulk crystal in our DFT code, with a search for lower electronic states (30 atoms): 12 s on 16 vCPUs (AMD EPYC).", "HSE06-D3(BJ) single point of the bulk crystal in our DFT code, with a search for lower electronic states (30 atoms): 26 s on one H200.", "ωB97M-V single point of the bulk crystal in our DFT code, with a search for lower electronic states (30 atoms): 43 s on one H200."]}